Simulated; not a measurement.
{"formula": "LaMgZn", "space_group": "P-6m2", "property": "Bader charges", "method": {"name": "r²SCAN, with Bader's analysis of the density", "program": "our DFT code", "known_error": "In our tests on over 100 crystals, our DFT code's and VASP's mean charges of an element differed by 0.01 e in the median, and by about 0.3 e at most, in perchlorates, where our DFT code's match a calculation with all the electrons."}, "notes": ["A Bader charge is not an oxidation state: in a salt it's usually smaller, and in an alloy it also counts how the atoms share the space.", "Our own script averages the atoms' charges, and gives any maximum of the density on a bond between two like atoms of a non-metal or metalloid to those atoms.", "Electrons between the atoms, as in an electride, count as an atom's unless the density has a maximum there."], "structure": {"cell": {"a": 4.973, "c": 3.538}, "sites": [["La", "1a", 0, 0, 0], ["Mg", "1d", "1/3", "2/3", 0.5], ["Zn", "1f", "2/3", "1/3", 0.5]], "relaxed_in": "r²SCAN", "starting_structure": "a calculated one from the Alexandria database"}, "values": {"mean_charges_e": {"La": 0.94, "Mg": 0.83, "Zn": -1.77}, "mean_basin_volumes_Å3": {"La": 27.4, "Mg": 14.1, "Zn": 34.2}}, "ground_state": {"method": "r²SCAN", "program": "our DFT code", "energy_above_hull_meV_per_atom": 87, "magnetic_order": "none"}, "notes_on_the_results": {"notes": ["The remaining notes are on the crystal's structure and ground state.", "The crystal lies 87 meV per atom above another structure of this formula, one built by analogy with a form of YMgZn, in space group P-62m."]}, "run_times": {"this_property": ["Our DFT code, r²SCAN single point with Bader charges (3 atoms, 3,724 k-points): 31 s on 4 vCPUs (Intel Xeon)."]}}